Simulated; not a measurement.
{"property": "migration barrier of a dopant or an impurity", "host": "AlAs", "host_structure": "zinc-blende", "guest": "Ta", "defect": "interstitial Ta", "charge": 0, "unpaired_electrons": 1, "choice_of_charge": "A rough first look in r²SCAN tried the charges +4, +3, +2, +1 and 0. This one was taken as the lowest of those over part of the gap. It needn't be the stable one at a given Fermi level.", "definition": "The highest point of the lowest path that was found on which the guest can travel without end in at least one direction, counted from the defect's lowest form (a form is a relaxed local minimum), at a fixed charge and spin. As for diffusion in equilibrium, the path needn't pass through that form, though a guest that starts there has to get out of it first. The guest may take a host atom's site while that atom stays beside it (within 3.3 Å for the lowest form, unless the path has a lower one, and about 4.7 Å on the way, or 0.3 Å more in the larger cell). It leaves out the energy to form the defect, and any trapping at others.", "method": "Plane-wave PAW DFT in our DFT code, on the host's r²SCAN lattice, with the supercell fixed and all atoms free. Forms were relaxed from many starts and joined by climbing-image elastic bands, in r²SCAN at 420 eV, in 64 sites with 2×2×2 k-points. The search then went on from its low forms and hops in 216 sites with one mean-value k-point. In all it took 174 relaxations and 104 bands in r²SCAN. r²SCAN's barrier is from single points on the deciding structures, at 520 eV with 2×2×2 k-points. HSE06's adds to each of those the change from r²SCAN to HSE06 in the 64-site cell, where both relaxed the forms and the bands. HSE06 had no search of its own. The number of unpaired electrons was held, and a path on which it changes could be lower. There is no zero-point, thermal, spin–orbit or added dispersion term.", "known_errors": "Against measured barriers of interstitials, r²SCAN missed 13 in covalent semiconductors, mostly silicon, by 0.11 eV on average (at worst 0.75 too low); 5 of H, Li and He in TiO₂, SnO₂ and In₂O₃ by 0.42 eV on average (at worst 1.15 too low); and 10 loosely measured ones, most in nitrides, by 0.43 eV on average (at worst 1.15 too low). HSE06 did about as well. None was of a halogen or in HfO₂, ZrO₂ or Al₂O₃, and a measured barrier can include trapping or be along a harder direction. The search can miss a lower form or path. A second one, with other random starts and twice the effort, moved 3 of 97 barriers by over 0.1 eV. VASP, on the same structures, came within 0.02 eV of 18 r²SCAN barriers of closed-shell defects in hosts with a gap, on average, and 0.11 at worst.", "doubts": ["Some of these results are doubtful; see the notes after them."], "migration_barrier_eV": {"r2SCAN": 2.17, "HSE06": null}, "r2SCAN_barrier_is_for_travel": "in all three dimensions", "why_null": {"HSE06": "Its elastic band in the smaller cell didn't converge to a saddle."}, "directions": {"about": "These are r²SCAN's as relaxed, and those by extent count from form A. Directions and planes are in the conventional cell, and stand for their equivalents, which together may span more dimensions than one path does. All but the lowest had a lighter search, and so are upper bounds.", "r2SCAN_barriers_by_extent_of_travel_eV": {"in all three dimensions": 2.2}}, "path": {"about": "Structures and energies here are r²SCAN's as relaxed, before the final single points, and energies count from form A. A letter stands for all of a form's copies by symmetry, and a hop may be taken either way. Up to five of the lowest forms are listed, with those on the path. Other atoms than those named may lie well off their sites. A hop's end can differ from its form's energy, since with few k-points the copies do, and since nearly alike structures count as one form.", "forms": {"A": {"r2SCAN_energy_eV": 0.0, "is": "Ta between the sites. Nearest to the guest are 4 Al at 2.58 to 2.65 Å and 6 As at 2.78 to 2.89 Å."}, "B": {"r2SCAN_energy_eV": 1.12, "is": "Ta between the sites. Nearest to the guest are 1 As at 2.35 Å, 2 Al at 2.61 Å and 3 As at 2.77 to 2.80 Å."}, "C": {"r2SCAN_energy_eV": 1.21, "is": "Ta between the sites. Nearest to the guest are 4 As at 2.57 to 2.67 Å and 6 Al at 2.80 to 2.98 Å."}, "D": {"r2SCAN_energy_eV": 1.22, "is": "Ta between the sites. Nearest to the guest are 3 As at 2.53 to 2.58 Å, 4 Al at 2.59 to 2.79 Å and 1 As at 3.00 Å."}, "E": {"r2SCAN_energy_eV": 1.5, "is": "Ta on a site of Al, with a displaced Al atom 2.6 Å from it. Nearest to the guest are 1 Al at 2.57 Å and 4 As at 2.57 Å."}}, "hops": [{"hop": 1, "between": ["A", "E"], "largest_moves": "Al by 2.5 Å and Ta by 2.5 Å", "r2SCAN_energies_along_it_eV": [0.0, 0.34, 0.89, 1.81, 2.2, 1.7, 1.57], "is_the_highest": true, "its_moments_or_occupations_change_on_the_way": true}], "a_sequence_of_hops_that_repeats": [1, 1], "at_the_highest_saddle": "Nearest to the guest are 3 As at 2.52 to 2.59 Å, 1 Al at 2.54 Å and 1 As at 3.12 Å."}, "other_spins_with_energies_over_this_lowest_form": [{"unpaired_electrons": 3, "lowest_form_eV": {"r2SCAN": 0.47}, "top_of_its_path_eV": {"r2SCAN": 2.01}}], "r2SCAN_as_relaxed_by_sites_in_the_supercell_eV": {"64": 2.21, "216": 2.19, "64, for the larger cell's form and saddle": 2.21}, "structures": {"about": "The cells are the host's r²SCAN ones. The atoms are those within 4.5 Å of the guest, in Å from it, as r²SCAN relaxed them. The saddle needn't lie beside the lowest form.", "space_group": "F-43m (216)", "conventional_cell_ang": [[5.678, 0.0, 0.0], [0.0, 5.678, 0.0], [0.0, 0.0, 5.678]], "supercell_ang": [[0.0, 0.0, 17.034], [17.034, 0.0, 0.0], [0.0, 17.034, 0.0]], "lowest_form": ["Ta 0.00 0.00 0.00", "Al 1.49 1.50 -1.47", "Al -1.47 1.50 1.50", "Al 1.54 -1.45 1.54", "Al -1.55 -1.49 -1.55", "As -0.01 -2.78 -0.01", "As -2.84 -0.01 -0.02", "As -0.02 -0.01 -2.85", "As 2.87 -0.01 0.00", "As 0.01 -0.01 2.88", "As 0.00 2.89 0.00"], "highest_saddle": ["Ta 0.00 0.00 0.00", "As -1.00 -2.07 -1.02", "Al 1.73 0.74 1.70", "As -1.07 1.17 2.04", "As 2.05 1.16 -1.08", "As 1.82 -1.80 1.79", "Al -2.26 -0.35 -2.27", "Al -2.40 2.48 0.46", "Al 0.48 2.48 -2.41", "As -3.80 1.04 -0.94", "As -0.92 1.04 -3.81", "As -0.93 3.88 -0.95", "Al -2.41 -3.31 0.51", "Al 0.53 -3.32 -2.43", "Al -2.42 -0.39 3.35", "Al 3.37 -0.39 -2.44", "Al 0.44 2.56 3.41", "Al 3.43 2.56 0.43"]}, "notes_on_the_results": {"doubts": ["The search reached its limit of time before it had tried every likely hop, so a lower path is likelier than usual.", "If the spin changes on the way, to 3 unpaired electrons, the barrier in r²SCAN could be as low as 2.01 eV. The crossing between the spins wasn't calculated."]}, "warnings_in_any_run_including_those_set_aside": {"cutoff_below_recommended": "The cutoff of 420 eV is below the recommended 500 eV.", "changed_orbitals": "An atom's p, d or f electrons moved to other orbitals or atoms between two SCF runs.", "changed_spin": "The magnetic moment of an atom or the cell changed by 0.3 Bohr magnetons between two SCF runs.", "neb_electronic_states": "The barrier may be based on energies from two different electronic states.", "neb_end_point": "The last end point has a residual force of 0.0607 eV/Å, so the barrier from this end point is underestimated.", "excitonic_instability": "This calculation may have missed a lower-energy state that has a band gap or unpaired electrons.", "gap_may_close": "At the first end point and image 1: The band gap may be spurious or overestimated because this calculation uses exact exchange with too few k-points."}, "run_times": ["a first look at one charge, with several r²SCAN relaxations side by side, in our DFT code (65 atoms): 2,180 s on 16 vCPUs (AMD EPYC).", "a stretch of the search, which is many r²SCAN relaxations and elastic bands, in our DFT code, 20 runs (65 atoms): 1,996 to 8,284 s each on 16 vCPUs (AMD EPYC).", "r²SCAN single point, in our DFT code, 7 runs (65 atoms): 43 to 224 s each on 16 vCPUs (AMD EPYC, Intel Xeon).", "a stretch of the search, which is many r²SCAN relaxations and elastic bands, in our DFT code, 7 runs (217 atoms): 2,858 to 10,661 s each on 32 vCPUs (Intel Xeon).", "r²SCAN single point, at the higher cutoff and on the finer mesh, in our DFT code, 6 runs (217 atoms): 575 to 1,297 s each on 16 vCPUs (AMD EPYC, Intel Xeon).", "r²SCAN single point, at the higher cutoff and on the finer mesh, in our DFT code, 5 runs (217 atoms): 675 to 1,018 s each on 32 vCPUs (Intel Xeon).", "relaxations in r²SCAN and then in HSE06, in our DFT code, 2 runs (65 atoms): 832 to 1,149 s each on 16 vCPUs (Intel Xeon).", "elastic bands in r²SCAN and then in HSE06, with their ends' relaxations, in our DFT code, 8 runs (65 atoms): 1,826 to 7,121 s each on 32 vCPUs (Intel Xeon).", "HSE06 single point, in our DFT code, 2 runs (65 atoms): 793 to 1,116 s each on 16 vCPUs (Intel Xeon)."]}